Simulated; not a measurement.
{"series": "A molecule breaks one of a surface atom's bonds (the etchant: F₂; the proton's relay: none; the atom's end groups: Cl₂; the atom's bonds to the solid: 2; the earlier steps: 1 × Cl₂; the kind of bond: one to the solid)", "what_changes": "the surface and its site", "about": "These values are gathered from the members' own records, and the series may have further members that aren't given here. A pair of members is compared in the methods that have both. The methods disagree on it if two put it in opposite orders, each by more than any stated margin, and it's otherwise too close to tell if one is within that margin. Signs are counted likewise. A percentage is null where the mean size is within the margin. Agreement between methods doesn't show that they're right.", "quantities": [{"quantity": "the adsorption energy, in eV", "methods_and_checks": [{"for": ["Ge(100)-(2×1), with one Cl on each dimer atom; site 1; (*Ge)₂GeCl₂; bond to *Ge (a back bond)"], "about": "Plane-wave PAW DFT on slabs in VASP 6.6.1, with no zero-point terms. A learned potential proposed the structures, r²SCAN+rVV10 converged them, and any other method is a single point on those. Where 17 saddles from the same search were set against experiments, mostly for small molecules on silicon and metals, r²SCAN+rVV10's energy from the gas was off by 0.38 eV on average (70% of their mean size), and too low in 16. Against seven measured activation energies of eliminations from silanes, halodisilanes and germanes in the gas, r²SCAN+rVV10 with zero-point terms was off by 0.18 eV on average (8%), and missed our mark on the changes between like reactions (0.28 eV off, or about 100% of their mean size). On those molecules ωB97M-V (7%) and CCSD(T) (5%) met our marks. The highest step of one atom's removal didn't predict the measured activation energies of eight whole etches of Si and SiO₂, and missed our mark. Three of those, all by halogens or their atoms, had a stage for which no path to a stable product was found, and the other five were off by 0.8 eV on average (about 80%). These checks, and any counts of repeated searches, are from calculations in our DFT code, another code. The quickest 26 of 28 steps that were searched afresh in both codes had the same sort of outcome, though in one a search found only a part of the path. Their r²SCAN+rVV10 barriers and other energies differed by a mean 0.018 eV (under 2%), and by at most 0.05 eV but for two reaction energies (0.13 and 0.28 eV), whose searches probably found different products. The other 2 weren't compared. RPBE has no dispersion term, so can put a state that dispersion binds, as it does a large adsorbed molecule, far too high. The methods' agreement is therefore also counted without it."}, {"for": ["Si(100)-(2×1), with one Cl on each dimer atom; site 1; (*Si)₂SiCl₂; bond to *Si (a back bond)"], "about": "Plane-wave PAW DFT on slabs in VASP 6.6.1, with no zero-point terms. A learned potential proposed the structures, r²SCAN+rVV10 converged them, and any other method is a single point on those. Where 17 saddles from the same search were set against experiments, mostly for small molecules on silicon and metals, r²SCAN+rVV10's energy from the gas was off by 0.38 eV on average (70% of their mean size), and too low in 16. Against seven measured activation energies of eliminations from silanes, halodisilanes and germanes in the gas, r²SCAN+rVV10 with zero-point terms was off by 0.18 eV on average (8%), and missed our mark on the changes between like reactions (0.28 eV off, or about 100% of their mean size). On those molecules ωB97M-V (7%) and CCSD(T) (5%) met our marks. The highest step of one atom's removal didn't predict the measured activation energies of eight whole etches of Si and SiO₂, and missed our mark. Three of those, all by halogens or their atoms, had a stage for which no path to a stable product was found, and the other five were off by 0.8 eV on average (about 80%). These checks, and any counts of repeated searches, are from calculations in our DFT code, another code. The quickest 26 of 28 steps that were searched afresh in both codes had the same sort of outcome, though in one a search found only a part of the path. Their r²SCAN+rVV10 barriers and other energies differed by a mean 0.018 eV (under 2%), and by at most 0.05 eV but for two reaction energies (0.13 and 0.28 eV), whose searches probably found different products. The other 2 weren't compared. RPBE has no dispersion term, so can put a state that dispersion binds, as it does a large adsorbed molecule, far too high. The methods' agreement is therefore also counted without it. A value “on a cluster” is a hybrid's on the slab, corrected to the named method on a cluster that is cut from it, and so isn't independent of that hybrid's."}], "members": [{"member": "Ge(100)-(2×1), with one Cl on each dimer atom; site 1; (*Ge)₂GeCl₂; bond to *Ge (a back bond)", "note": "Its own record lists a doubt. A search for the etchant's first reaction there has a record of its own. Its layer is crowded, and the value includes that strain or its relief.", "r²SCAN+rVV10": -0.16, "HSE06-D3(BJ)": -0.03, "rev-vdW-DF2": -0.15, "RPBE": 0.08}, {"member": "Si(100)-(2×1), with one Cl on each dimer atom; site 1; (*Si)₂SiCl₂; bond to *Si (a back bond)", "note": "Its own record lists a doubt. Its layer is crowded, and the value includes that strain or its relief.", "r²SCAN+rVV10": -0.17, "CCSD(T) on a cluster": -0.06, "HSE06-D3(BJ)": -0.02, "rev-vdW-DF2": -0.17, "RPBE": 0.07, "ωB97M-V on a cluster": -0.04}], "agreement": {"margin": 0.03, "all methods but RPBE and CCSD(T) on a cluster and ωB97M-V on a cluster": {"on_each_member's_sign": {"agree": 0, "disagree": 0, "too_close_to_tell": 2}, "on_each_pair's_order": {"agree": 0, "disagree": 0, "too_close_to_tell": 1}}, "all methods": {"on_each_member's_sign": {"agree": 0, "disagree": 2}, "on_each_pair's_order": {"agree": 0, "disagree": 0, "too_close_to_tell": 1}}, "HSE06-D3(BJ) against r²SCAN+rVV10": {"on_each_member's_sign": {"agree": 0, "disagree": 0, "too_close_to_tell": 2}, "on_each_pair's_order": {"agree": 0, "disagree": 0, "too_close_to_tell": 1}, "mean_difference": 0.14, "mean_absolute_difference_as_percent_of_the_mean_size": 84.8, "mean_absolute_difference_in_changes_between_members_as_percent_of_their_mean_size": null}, "rev-vdW-DF2 against r²SCAN+rVV10": {"on_each_member's_sign": {"agree": 2, "disagree": 0}, "on_each_pair's_order": {"agree": 0, "disagree": 0, "too_close_to_tell": 1}, "mean_difference": 0.005, "mean_absolute_difference_as_percent_of_the_mean_size": 3.0, "mean_absolute_difference_in_changes_between_members_as_percent_of_their_mean_size": null}, "RPBE against r²SCAN+rVV10": {"on_each_member's_sign": {"agree": 0, "disagree": 2}, "on_each_pair's_order": {"agree": 0, "disagree": 0, "too_close_to_tell": 1}, "mean_difference": 0.24, "mean_absolute_difference_as_percent_of_the_mean_size": 145.5, "mean_absolute_difference_in_changes_between_members_as_percent_of_their_mean_size": null}}}, {"quantity": "the reaction energy, in eV", "methods_and_checks": [{"for": ["Ge(100)-(2×1), with one Cl on each dimer atom; site 1; (*Ge)₂GeCl₂; bond to *Ge (a back bond)"], "about": "Plane-wave PAW DFT on slabs in VASP 6.6.1, with no zero-point terms. A learned potential proposed the structures, r²SCAN+rVV10 converged them, and any other method is a single point on those. Where 17 saddles from the same search were set against experiments, mostly for small molecules on silicon and metals, r²SCAN+rVV10's energy from the gas was off by 0.38 eV on average (70% of their mean size), and too low in 16. Against seven measured activation energies of eliminations from silanes, halodisilanes and germanes in the gas, r²SCAN+rVV10 with zero-point terms was off by 0.18 eV on average (8%), and missed our mark on the changes between like reactions (0.28 eV off, or about 100% of their mean size). On those molecules ωB97M-V (7%) and CCSD(T) (5%) met our marks. The highest step of one atom's removal didn't predict the measured activation energies of eight whole etches of Si and SiO₂, and missed our mark. Three of those, all by halogens or their atoms, had a stage for which no path to a stable product was found, and the other five were off by 0.8 eV on average (about 80%). These checks, and any counts of repeated searches, are from calculations in our DFT code, another code. The quickest 26 of 28 steps that were searched afresh in both codes had the same sort of outcome, though in one a search found only a part of the path. Their r²SCAN+rVV10 barriers and other energies differed by a mean 0.018 eV (under 2%), and by at most 0.05 eV but for two reaction energies (0.13 and 0.28 eV), whose searches probably found different products. The other 2 weren't compared. RPBE has no dispersion term, so can put a state that dispersion binds, as it does a large adsorbed molecule, far too high. The methods' agreement is therefore also counted without it."}, {"for": ["Si(100)-(2×1), with one Cl on each dimer atom; site 1; (*Si)₂SiCl₂; bond to *Si (a back bond)"], "about": "Plane-wave PAW DFT on slabs in VASP 6.6.1, with no zero-point terms. A learned potential proposed the structures, r²SCAN+rVV10 converged them, and any other method is a single point on those. Where 17 saddles from the same search were set against experiments, mostly for small molecules on silicon and metals, r²SCAN+rVV10's energy from the gas was off by 0.38 eV on average (70% of their mean size), and too low in 16. Against seven measured activation energies of eliminations from silanes, halodisilanes and germanes in the gas, r²SCAN+rVV10 with zero-point terms was off by 0.18 eV on average (8%), and missed our mark on the changes between like reactions (0.28 eV off, or about 100% of their mean size). On those molecules ωB97M-V (7%) and CCSD(T) (5%) met our marks. The highest step of one atom's removal didn't predict the measured activation energies of eight whole etches of Si and SiO₂, and missed our mark. Three of those, all by halogens or their atoms, had a stage for which no path to a stable product was found, and the other five were off by 0.8 eV on average (about 80%). These checks, and any counts of repeated searches, are from calculations in our DFT code, another code. The quickest 26 of 28 steps that were searched afresh in both codes had the same sort of outcome, though in one a search found only a part of the path. Their r²SCAN+rVV10 barriers and other energies differed by a mean 0.018 eV (under 2%), and by at most 0.05 eV but for two reaction energies (0.13 and 0.28 eV), whose searches probably found different products. The other 2 weren't compared. RPBE has no dispersion term, so can put a state that dispersion binds, as it does a large adsorbed molecule, far too high. The methods' agreement is therefore also counted without it. A value “on a cluster” is a hybrid's on the slab, corrected to the named method on a cluster that is cut from it, and so isn't independent of that hybrid's."}], "members": [{"member": "Ge(100)-(2×1), with one Cl on each dimer atom; site 1; (*Ge)₂GeCl₂; bond to *Ge (a back bond)", "note": "Its own record lists a doubt. A search for the etchant's first reaction there has a record of its own. Its layer is crowded, and the value includes that strain or its relief.", "r²SCAN+rVV10": -6.88, "HSE06-D3(BJ)": -6.55, "rev-vdW-DF2": -6.35, "RPBE": -5.73}, {"member": "Si(100)-(2×1), with one Cl on each dimer atom; site 1; (*Si)₂SiCl₂; bond to *Si (a back bond)", "note": "Its own record lists a doubt. Its layer is crowded, and the value includes that strain or its relief.", "r²SCAN+rVV10": -8.44, "CCSD(T) on a cluster": -8.4, "HSE06-D3(BJ)": -8.08, "rev-vdW-DF2": -7.84, "RPBE": -7.13, "ωB97M-V on a cluster": -8.5}], "agreement": {"margin": 0.03, "all methods but RPBE and CCSD(T) on a cluster and ωB97M-V on a cluster": {"on_each_member's_sign": {"agree": 2, "disagree": 0}, "on_each_pair's_order": {"agree": 1, "disagree": 0}}, "all methods": {"on_each_member's_sign": {"agree": 2, "disagree": 0}, "on_each_pair's_order": {"agree": 1, "disagree": 0}}, "HSE06-D3(BJ) against r²SCAN+rVV10": {"on_each_member's_sign": {"agree": 2, "disagree": 0}, "on_each_pair's_order": {"agree": 1, "disagree": 0}, "mean_difference": 0.345, "mean_absolute_difference_as_percent_of_the_mean_size": 4.5, "mean_absolute_difference_in_changes_between_members_as_percent_of_their_mean_size": 1.9}, "rev-vdW-DF2 against r²SCAN+rVV10": {"on_each_member's_sign": {"agree": 2, "disagree": 0}, "on_each_pair's_order": {"agree": 1, "disagree": 0}, "mean_difference": 0.565, "mean_absolute_difference_as_percent_of_the_mean_size": 7.4, "mean_absolute_difference_in_changes_between_members_as_percent_of_their_mean_size": 4.5}, "RPBE against r²SCAN+rVV10": {"on_each_member's_sign": {"agree": 2, "disagree": 0}, "on_each_pair's_order": {"agree": 1, "disagree": 0}, "mean_difference": 1.23, "mean_absolute_difference_as_percent_of_the_mean_size": 16.1, "mean_absolute_difference_in_changes_between_members_as_percent_of_their_mean_size": 10.3}}}]}